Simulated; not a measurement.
{"formula": "Y3GaC", "space_group": "Pm-3m", "property": "optical response and colour of a metal", "method": {"name": "r²SCAN", "program": "dft", "known_error": "In our tests on 21 metals, its reflectance near 633 nm missed the measured one by 4 percentage points in the median, but by 19 to 28 in copper, TiN and AuAl₂, and in an earlier test by 38 in VN."}, "notes": ["The spectrum is that of independent particles, without local fields or spin–orbit coupling. The free electrons' damping isn't calculated, but taken as 0.1 eV. The transitions between bands are smeared by 0.1 eV, and their lifetimes, which would smooth peaks and dips, are left out.", "A reflectance is a flat surface's at normal incidence, and the colour is that of its mirror reflection in daylight. They and ε are means over polarisations. The film is free-standing and has that mean ε, and the sunlight is AM1.5G. The sphere is far smaller than the wavelength, and a value for a range is a mean over photon energy.", "The remaining notes are on the crystal's structure and ground state.", "A real form can lie above another if it is made at high pressure or temperature. DFT can also misrank two forms, as r²SCAN puts rutile above anatase, and hcp Co above bcc."], "caution": "Some of these results are doubtful; see the notes after them.", "structure": {"cell": {"a": 4.855}, "sites": [["Y", "3c", 0, 0.5, 0.5], ["Ga", "1a", 0, 0, 0], ["C", "1b", 0.5, 0.5, 0.5]], "relaxed_in": "r²SCAN", "starting_structure": "a calculated one from the Materials Project"}, "values": {"unscreened_plasma_energy_of_free_electrons_eV": null, "lowest_plasmon_eV": null, "interband_onset_eV": null, "reflectance_percent": {"450 nm": 54, "550 nm": 45, "633 nm": 45, "650 nm": 46}, "permittivity_at_633_nm": {"ε1": 7.9, "ε2": 16}, "interband_ε2": {"0.5 eV": 24, "0.75 eV": 18, "1 eV": 15, "1.25 eV": 14, "1.5 eV": 16, "2 eV": 16, "3 eV": 16, "5 eV": 7.3}, "colour_CIELAB": {"L*": 73, "a*": 3, "b*": -7, "C*": 8}, "sunlight_absorbed_by_an_opaque_piece_percent": 54, "daylight_through_a_10_nm_film_percent": 27, "absorption_of_a_small_sphere_in_water_um2_per_um3": {"400 to 700 nm": 12, "700 to 1350 nm": 4.1}, "mean_interband_ε2_from_800_to_2500_nm": 17}, "ground_state": {"method": "r²SCAN", "program": "dft", "energy_above_hull_meV_per_atom": 8, "magnetic_order": "none"}, "notes_on_the_results": {"notes": ["In this method it is a semimetal, whose few free carriers depend on how the Fermi level is smeared. Their plasma energy comes out about 0.7 eV, which is too rough to count as a value, and the plasmon gets none either.", "Up to 8 eV, the mean ε₂ of the transitions between bands has local peaks of 19 at 1.8 eV, 23 at 2.8 eV, 13 at 3.8 eV and 5.0 at 6.6 eV. It is already over 1 at 0.3 eV, the lowest energy that is looked at, so no onset is given.", "Between 0.5 and 5 eV, a small sphere of it in water absorbs with its most prominent peak at 3.48 eV, where its cross-section for each volume is 35 μm² per μm³ and ε is 0.23 + 9.0i. By 5 eV that cross-section has risen further, to 74. The sphere's plasmon needs ε₁ near −3.5 and a small ε₂.", "The remaining notes are on the crystal's structure and ground state.", "The crystal lies 8 meV per atom above another structure of this formula, one built by analogy with a form of Y₃CdC, in space group Imma.", "The ground state's bands, in r²SCAN, touch or overlap only slightly, and that functional can close a real gap."]}, "run_times": {"this_property": ["r²SCAN single point with independent-particle optics (5 atoms, 500 k-points, 48 empty bands): 97 s on 4 vCPUs (AMD EPYC)."]}}